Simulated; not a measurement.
{"material": "amorphous Ti₅₉Zn₄₁", "family": "amorphous metals", "design": {"base": "Ti", "second": "Zn", "second_percent": 41, "third": null, "third_percent": 0, "fourth": null, "fourth_percent": 0}, "nominal_atomic_percent": {"Ti": 59.0, "Zn": 41.0}, "method": "One cell of this glass, which learned potentials quenched from the melt and DFT then relaxed. One cell's values scatter about the glass's. So fast a quench leaves more disorder than a real glass has, and the composition may really crystallise or unmix. VASP then calculated the cells in r²SCAN at one k-point, without spin. A cell counts as relaxed if no force is over 0.15 eV/Å. For the moduli, our DFT code relaxed the atoms of this cell further, to a tolerance of 0.01 eV/Å, in r²SCAN at one k-point, at VASP's volume and with spin treated as in VASP. Atoms moved by up to 0.18 Å, so the moduli are of a slightly different structure from the other values'. Our DFT code then relaxed the atoms again under each of six strains, at ±1%. A cell gives no moduli if an atom then moves by over 0.15 Å. One k-point is coarse for a metal, so a finer mesh could move the moduli either way. The moduli are Voigt's averages, an upper bound. Neighbours are counted within the mean of their solid-angle shells, and their means are over the atoms. The mean bond length averages each kind of bond's median. The formation energy is from the elements' crystals and molecules, whose runs had their own cutoff and k-meshes, with no correction.", "check_against_measurements": {"summary": "Against measurements on amorphous metals, this method's mean error, and its root-mean-square error in a change, were: density 3% high and 9% (31 cases); Young's modulus 9% low and 17% (58 cases, and 2 with no value). Over amorphous materials of all sorts, they were 1% high and 2% for 50 bond lengths, and 1% high and 13% for 53 coordination numbers. No formation energy or thermal conductivity was compared. Magnetisations were compared almost only for alloys rich in Fe, Co and Ni. The spins start parallel, so a dilute alloy can keep a moment here and really be no ferromagnet, as Co₄₅Y₅₅ did, with 0.12 T. Moduli for which DFT relaxed the atoms under strain, as here, weren't compared with measurements. In those that were, a learned potential proposed how the atoms shift, which relaxes them less fully, and so gives stiffer values. So this record's method is probably further below measured moduli, on average, than that comparison shows.", "properties": {"density": {"bar": "missed, with an error in a change of 9%, against a bar of 5.5% and 80% for predicting no change", "least_change_taken_as_resolved": "10%"}, "Young's modulus": {"bar": "unchecked", "least_change_taken_as_resolved": "22%"}}}, "atoms_in_the_cell": {"Ti": 59, "Zn": 41}, "density_g_per_cm3": 5.735, "youngs_modulus_gpa": 80.962, "mean_coordination": 12.1, "mean_bond_length_angstrom": 2.814, "formation_energy_ev_per_atom": -0.045, "bulk_modulus_gpa": 108.823, "shear_modulus_gpa": 29.419, "failures": [], "structure_from_the_learned_potential": {"cubic_cell_side_angstrom": 11.709, "positions_angstrom": {"Ti": [[8.252, 11.096, 4.191], [10.322, 5.054, 7.43], [1.502, 10.333, 4.925], [7.306, 2.164, 4.845], [6.427, 1.357, 7.966], [8.282, 8.033, 6.105], [9.118, 11.127, 0.752], [3.169, 3.018, 10.668], [3.132, 7.069, 1.645], [10.914, 8.898, 10.415], [2.14, 2.338, 6.391], [10.629, 9.905, 5.598], [3.552, 9.387, 8.989], [3.844, 6.8, 4.162], [10.291, 5.834, 3.321], [1.569, 4.284, 8.475], [1.494, 10.691, 9.905], [1.52, 8.518, 0.2], [3.229, 7.319, 7.202], [8.224, 6.594, 1.543], [8.146, 5.363, 5.378], [3.06, 3.602, 1.523], [7.654, 1.44, 1.883], [4.38, 0.221, 9.987], [5.592, 2.22, 11.691], [0.555, 8.282, 2.937], [5.78, 10.326, 7.921], [4.318, 5.382, 8.888], [11.62, 3.592, 2.805], [8.087, 4.027, 2.917], [8.417, 1.813, 10.983], [6.713, 7.171, 3.707], [3.884, 0.667, 1.253], [0.379, 0.058, 7.266], [5.755, 7.945, 1.167], [7.814, 11.209, 9.721], [0.079, 6.264, 0.964], [7.747, 5.98, 8.096], [4.329, 9.535, 2.957], [0.665, 4.622, 5.462], [1.075, 9.166, 7.496], [9.883, 4.311, 0.643], [11.125, 2.738, 9.834], [9.341, 6.676, 10.567], [6.289, 11.173, 0.465], [9.727, 0.888, 5.856], [8.056, 10.875, 6.923], [11.488, 5.671, 9.947], [10.682, 1.619, 0.923], [0.428, 1.377, 4.662], [3.28, 0.521, 4.162], [3.399, 4.849, 6.275], [10.94, 10.996, 3.055], [5.721, 6.844, 6.157], [8.065, 8.671, 8.882], [3.338, 11.662, 7.331], [6.811, 6.434, 10.651], [2.827, 3.421, 3.946], [7.431, 9.493, 2.383]], "Zn": [[3.801, 9.839, 0.161], [1.712, 7.506, 9.491], [10.244, 10.27, 8.283], [4.698, 2.309, 5.708], [1.5, 7.492, 5.23], [7.273, 4.189, 0.375], [5.598, 7.665, 8.586], [8.908, 4.193, 9.692], [2.289, 5.565, 11.07], [4.719, 5.029, 11.561], [5.617, 4.579, 4.495], [5.81, 0.048, 3.176], [10.663, 0.134, 10.278], [0.098, 10.75, 0.569], [10.296, 7.655, 8.047], [6.045, 4.085, 6.978], [0.782, 6.473, 7.413], [9.322, 1.296, 8.422], [11.315, 2.624, 7.141], [5.326, 2.616, 2.84], [9.47, 8.415, 3.663], [10.755, 7.1, 5.579], [0.736, 3.704, 0.137], [3.86, 9.468, 5.831], [4.079, 2.732, 8.233], [6.251, 9.413, 5.042], [9.966, 3.517, 5.005], [1.465, 1.43, 2.255], [8.405, 3.258, 7.181], [5.706, 0.031, 5.67], [5.462, 5.346, 2.123], [1.471, 1.197, 11.453], [1.792, 1.535, 8.962], [4.067, 7.414, 10.762], [6.331, 3.763, 9.615], [1.984, 10.535, 2.219], [10.228, 8.535, 1.255], [9.675, 1.67, 3.378], [8.063, 8.862, 11.55], [1.515, 5.703, 3.22], [5.874, 9.305, 10.405]]}}, "structure_relaxed_by_dft": {"cubic_cell_side_angstrom": 11.681, "positions_angstrom": {"Ti": [[8.234, 11.091, 4.141], [10.168, 5.247, 7.172], [1.375, 10.455, 5.084], [7.322, 2.131, 4.863], [6.486, 1.31, 7.928], [8.294, 7.849, 6.008], [9.114, 11.102, 0.757], [3.152, 3.038, 10.718], [3.114, 6.802, 1.612], [10.938, 8.908, 10.477], [2.147, 2.348, 6.524], [10.507, 9.967, 5.622], [3.471, 9.426, 8.902], [3.839, 6.422, 4.125], [10.196, 5.881, 3.306], [1.628, 4.317, 8.513], [1.536, 10.743, 10.001], [1.686, 8.625, 0.31], [3.175, 7.216, 7.335], [8.149, 6.526, 1.513], [7.993, 5.316, 5.259], [2.974, 3.564, 1.552], [7.582, 1.398, 1.895], [4.384, 0.222, 9.973], [5.542, 2.312, 11.661], [0.583, 8.271, 2.88], [5.746, 10.294, 7.847], [4.424, 5.31, 8.884], [11.615, 3.62, 2.743], [8.107, 3.943, 2.856], [8.329, 1.766, 10.958], [6.585, 7.183, 3.633], [3.866, 0.707, 1.242], [0.318, 0.157, 7.434], [5.667, 7.836, 1.126], [7.89, 11.086, 9.613], [0.094, 6.321, 0.889], [7.667, 5.941, 8.032], [4.178, 9.236, 3.083], [0.781, 4.682, 5.499], [1.012, 9.148, 7.459], [9.877, 4.346, 0.626], [11.165, 2.634, 9.813], [9.325, 6.679, 10.484], [6.412, 11.283, 0.324], [9.717, 0.908, 5.823], [8.039, 10.751, 6.86], [11.434, 5.656, 9.809], [10.614, 1.651, 0.931], [0.433, 1.46, 4.751], [3.268, 0.474, 4.173], [3.488, 4.767, 6.342], [10.917, 11.052, 3.098], [5.631, 6.894, 6.129], [8.006, 8.589, 8.709], [3.336, 11.667, 7.285], [6.805, 6.392, 10.591], [2.764, 3.357, 4.039], [7.328, 9.458, 2.263]], "Zn": [[3.957, 9.887, 0.197], [1.58, 7.633, 9.564], [10.198, 10.217, 8.31], [4.684, 2.235, 5.742], [1.722, 7.603, 5.176], [7.323, 4.153, 0.326], [5.53, 7.65, 8.594], [9.002, 4.162, 9.602], [2.262, 5.62, 10.949], [4.672, 5.077, 11.554], [5.589, 4.428, 4.474], [5.736, 11.561, 3.113], [10.639, 0.086, 10.263], [0.108, 10.766, 0.642], [10.31, 7.695, 8.049], [6.067, 4.009, 6.954], [0.754, 6.491, 7.392], [9.296, 1.264, 8.402], [11.252, 2.774, 7.12], [5.23, 2.47, 2.881], [9.419, 8.501, 3.611], [10.928, 7.269, 5.447], [0.721, 3.808, 0.067], [3.767, 9.391, 5.898], [4.154, 2.676, 8.321], [6.239, 9.4, 5.02], [9.987, 3.58, 4.975], [1.435, 1.363, 2.348], [8.438, 3.245, 7.144], [5.725, 0.025, 5.622], [5.585, 5.192, 2.089], [1.449, 1.265, 11.542], [1.896, 1.516, 9.047], [4.013, 7.448, 10.677], [6.447, 3.718, 9.564], [2.008, 10.549, 2.311], [10.138, 8.474, 1.252], [9.653, 1.732, 3.368], [8.029, 8.824, 11.457], [1.377, 5.731, 3.219], [5.871, 9.31, 10.339]]}}, "run_times": ["tight r²SCAN relaxation in our DFT code, 6 runs (100 atoms): 29 to 94 s each on 16 vCPUs (AMD EPYC, Intel Xeon).", "r²SCAN relaxations in our DFT code at a strain of each sign, 25 runs (100 atoms): 47 to 168 s each on 16 vCPUs (AMD EPYC, Intel Xeon)."]}